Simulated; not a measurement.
{"step": "Rh(C2H4)2(acac)* + O* → Rh(C2H4)2* + CH3C(O)2CHC(CH3)O*", "abbreviations": {"acac": "acetylacetonate, C5H7O2"}, "face": "Rh(211)", "about": "Part of a network of reactions for the thermal atomic layer deposition of Rh on itself. The slab was cut from the crystal at rev-vdW-DF2's lattice (a = 3.811 Å), and is 8.4 Å thick, with its lowest 50% of atoms held. It has (111) terraces three atoms wide, between (100) steps. In rev-vdW-DF2's tests of this slab with Cl, CO and an adatom, a finer k-mesh than the energies' moved an energy of adsorption by up to 0.02 eV (1.3%), a wider cell (where the site was the same) by 0.006 eV (0.4%), and more held layers by 0.03 eV (1.7%), where the percentages are of those energies' mean size. The clean slab has no moment in rev-vdW-DF2, but r²SCAN+rVV10 has a magnetic state that is 2 meV an atom lower, which isn't used.", "method": "Plane-wave PAW DFT in our DFT code. rev-vdW-DF2 made the structures and vibrations, from starts that learned potentials proposed, and r²SCAN+rVV10, optB88-vdW and RPBE are single points on those structures. optB88-vdW is close kin to rev-vdW-DF2, so their agreement shows little, and RPBE has no dispersion, so it binds large fragments too weakly. A star marks what is adsorbed. Each fragment is alone in its cell on a clean face, where a film that grows is crowded and rough. Energies are electronic, with no zero-point energy unless they say so. The slab is Rh120, with its lowest 60 atoms held, in a cell of 1.78 nm² by 27.5 Å, with a dipole correction. Its k-mesh is 2×2 shifted for structures and 2×2 shifted for energies, which are extrapolated from a Gaussian smearing of 0.2 eV. Each energy had a search for lower electronic states. rev-vdW-DF2's also tested for a magnet, and the other methods have spin only where it found one. Wavenumbers are with the slab held still, so by the reduced mass the stretch of a bond to one of its atoms is too low, by up to about half where that atom is much the lighter. Reactants and products are each at their lowest found, and apart, from runs that aren't among those timed here. For a metal complex that any cycle doses, a whole silane, H2, O2, O3 and N2O, that is only among the forms in which it lands from the gas. Atoms count as bonded within 1.22 times the sum of their covalent radii plus 0.1 Å, and hollows of different stacking aren't told apart.", "search": "The learned potential PET-MAD began 64 scans, and refined the lowest. Another learned potential climbed from 32 copies of the lowest tops. DFT tried 1 of the lowest paths, and a lower one may exist. Moves between sites and conformers are taken to be faster than the step. One calculator jumped between all these structures, which is the likely cause of any warning on its trajectory's energy.", "known_errors": ["Against 15 barriers of small molecules on Ru, Rh, Ir and NiAl, derived from measurements (three are those of functionals that match molecular beams, one of them RPBE), the mean absolute error was 0.41 eV (46% of the mean size) in rev-vdW-DF2, 0.50 (55%) in r²SCAN+rVV10, 0.35 (39%) in optB88-vdW and 0.16 (18%) in RPBE. On average rev-vdW-DF2 put the 7 from the gas 0.56 eV (77%) too low, the 5 splittings on the surface 0.29 eV (31%) too low and the 3 recombinations 0.28 eV (22%) too high. In rev-vdW-DF2, 29 differences between them of over 0.2 eV (0.87 on average) were 58% off, and 86% had the right sign. So rev-vdW-DF2 missed our pass mark (0.2 eV and 25%, with differences under 50% off and 85% right in sign). RPBE met it. Trends between faces are barely tested. No measured case had a halogen, a precursor or a large ligand, or was on Mo or a silicide.", "In all 26 whole reactions that were checked against tabulated enthalpies (of metal halides, carbonyls and RuO₄), all four methods put the way from the gaseous precursor to the film too far uphill, by a mean 1.6 to 1.9 eV a molecule (47% to 57% of the mean size). Their spread doesn't show this error, and how it's shared among the steps is unknown.", "A random 162 steps were searched again on PET-MAD alone, about three times as hard and from another seed. In rev-vdW-DF2 its top was over 0.1 eV lower (about 14% of a typical barrier) in 24, and that much higher in 11. Only 10 of the lower ones were converged saddles that lead to the products, and those were at most 0.5 eV lower.", "As a test of the program alone, VASP made r²SCAN+rVV10 single points on the same structures for 1099 steps of smaller fragments without spin. Its barriers differed from our DFT code's by a mean 0.004 eV (0.6% of their mean size), and by at most 0.03."], "outcome": "On the lowest proposed path DFT couldn't converge this step's saddle, so the barrier is only an estimate, which may be too high or too low. The top is no stationary point: DFT relaxed it with its reacting coordinates held where PET-MAD's path was highest, and with springs on any other bond within the adsorbate that was about to part. Its distances from the slab were held too, as a first relaxation slid away from that point or was otherwise unsound. ", "reaction_energy_eV": {"rev-vdW-DF2": -0.59, "r²SCAN+rVV10": -0.82, "optB88-vdW": -0.44, "RPBE": -0.01, "range": "0.81 eV, 174% of their mean size (0.38 eV without RPBE)", "signs": "too near zero to tell"}, "in_rev-vdW-DF2": {"apart": {"Rh(C2H4)2(acac)*": "Rh to 2 Rh; C to 1 Rh (×3); H to 1 Rh; O to 1 Rh (×2)", "O*": "O to 2 Rh", "Rh(C2H4)2*": "Rh to 5 Rh; C to 2 Rh; H to 1 Rh", "CH3C(O)2CHC(CH3)O*": "C to 1 Rh (×2); O to 2 Rh (×3)"}, "at_the_top": {"bonds_to_the_slab_Å": {"Rh1–Rh(s)": [2.62, 2.63, 2.66, 2.7, 2.73], "C2–Rh(s)": [2.07], "H3–Rh(s)": [1.87], "C18–Rh(s)": [2.17], "O19–Rh(s)": [2.18], "C20–Rh(s)": [2.36], "C22–Rh(s)": [2.23], "O27–Rh(s)": [2.2], "O28–Rh(s)": [1.94, 2.0, 2.03]}, "own_bonds_Å": {"Rh1–C2": 2.26, "C2–H3": 1.21, "Rh1–C5": 2.15, "C2–C5": 1.42, "Rh1–C8": 2.15, "Rh1–C11": 2.19, "C8–C11": 1.4, "C14–C18": 1.5, "C18–O19": 1.32, "C18–C20": 1.43, "C20–C22": 1.46, "C22–C23": 1.51, "C22–O27": 1.3}, "bader_charge_e": -1.31, "bader_charges_e": {"Rh1": 0.24, "C2": -0.21, "C5": -0.08, "C8": -0.1, "C11": -0.1, "C14": 0.01, "C18": 0.61, "O19": -1.01, "C20": -0.1, "C22": 0.67, "C23": 0.01, "O27": -1.03, "O28": -0.77}, "work_function_eV": {"clean": 5.14, "with_it": 4.46}, "d_band_centre_of_the_bonded_atoms_when_clean_eV": -1.76, "largest_move_of_a_slab_atom_Å": 0.16, "wavenumbers_cm-1": "35 52 58 73 80 86 123 136 139 145 146 153 156 164 182 202 209 220 245 268 336 343 344 357 369 397 402 441 464 483 514 541 613 615 618 739 778 832 837 855 869 877 896 924 950 956 977 989 1004 1042 1078 1163 1165 1166 1193 1207 1299 1305 1336 1345 1347 1380 1402 1410 1412 1413 1424 1444 1473 1869 2866 2910 2913 2946 2976 2983 3009 3012 3022 3028 3040 3076 3078 3109", "structure_Å": "Rh1 0.00 0.00 0.84; C2 -0.86 -1.80 1.90; H3 -1.35 -2.85 1.54; H4 -1.37 -1.44 2.80; C5 0.56 -1.82 1.83; H6 1.02 -2.56 1.17; H7 1.16 -1.58 2.71; C8 0.76 0.94 2.62; H9 1.85 0.87 2.61; H10 0.26 0.49 3.48; C11 0.11 1.93 1.87; H12 -0.90 2.27 2.11; H13 0.70 2.67 1.31; C14 6.20 1.29 2.35; H15 6.24 1.45 3.44; H16 5.92 2.23 1.86; H17 7.20 1.00 2.00; C18 5.18 0.22 2.05; O19 3.92 0.58 1.88; C20 5.58 -1.15 2.08; H21 6.67 -1.26 2.18; C22 4.90 -2.43 2.18; C23 5.59 -3.50 3.00; H24 5.17 -4.49 2.76; H25 6.67 -3.51 2.84; H26 5.41 -3.31 4.08; O27 3.67 -2.66 1.80; O28 7.48 -1.25 0.08; Rh(s) -0.24 1.32 -1.41; Rh(s) 0.30 -1.35 -1.39; Rh(s) 2.13 0.40 -0.70; Rh(s) -1.88 -1.80 0.10; Rh(s) -2.45 0.88 0.01; Rh(s) 4.57 -0.43 0.07; Rh(s) 4.96 -3.18 0.09; Rh(s) 7.28 -2.71 -1.28; Rh(s) 6.76 0.01 -1.34; Rh(s) 9.24 -0.89 -0.65"}}, "notes": ["Whatever has over nine atoms other than H is in a wider cell than the rest. Each energy is taken against its own cell's clean slab."], "doubts": ["Some of these results are doubtful; see the notes after them."], "notes_on_the_results": {"doubts": ["Rh(C2H4)2* has a pose 0.15 eV lower in rev-vdW-DF2 that counts as broken, though its Rh–C distance is only 2.75 Å, so its energy depends on where a bond is taken to end."]}, "run_times": ["a search for a fragment's poses with the learned potential PET-MAD (147 atoms): 2,095 s on 16 vCPUs (AMD EPYC).", "a search for a step's saddles with the learned potential PET-MAD (148 atoms): 6,578 s on 16 vCPUs (AMD EPYC).", "rev-vdW-DF2 search for a saddle and its ends in our DFT code, with the learned potential PET-MAD choosing the steps (148 atoms): 16,824 s on 16 vCPUs (AMD EPYC).", "rev-vdW-DF2 relaxation of a slab in our DFT code (120 atoms): 124 s on 16 vCPUs (AMD EPYC).", "rev-vdW-DF2 single point on a slab in our DFT code, with a search for lower electronic states, 3 runs (120 to 148 atoms): 92 to 1,041 s each on 16 vCPUs (AMD EPYC, Intel Xeon).", "r²SCAN+rVV10 single point on a slab in our DFT code, with a search for lower electronic states, 2 runs (120 to 148 atoms): 231 to 467 s each on 16 vCPUs (AMD EPYC, Intel Xeon).", "optB88-vdW single point on a slab in our DFT code, with a search for lower electronic states, 2 runs (120 to 148 atoms): 109 to 150 s each on 16 vCPUs (AMD EPYC).", "RPBE single point on a slab in our DFT code, with a search for lower electronic states, 2 runs (120 to 148 atoms): 76 to 99 s each on 16 vCPUs (AMD EPYC).", "searches for saddles and their ends with a learned potential, and not DFT (148 atoms): 28 s on one shared H100.", "rev-vdW-DF2 relaxation of a held top in our DFT code, with the learned potential PET-MAD choosing the steps (148 atoms): 1,013 s on 16 vCPUs (Intel Xeon).", "rev-vdW-DF2 force constants of an adsorbate by finite differences in our DFT code, 5 runs (148 atoms): 1,878 to 2,885 s each on 16 vCPUs (AMD EPYC, Intel Xeon)."]}